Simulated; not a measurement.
{"series": "The residual resistivity of amorphous W–B–N with about 25 at.% N", "what_changes": "the share of B, in place of W", "about": "These values are gathered from the members' own records, and the series may have further members that aren't given here. A pair of members is compared in the methods that have both. The methods disagree on it if two put it in opposite orders, each by more than any stated margin, and it's otherwise too close to tell if one is within that margin. Signs are counted likewise. A percentage is null where the mean size is within the margin. Agreement between methods doesn't show that they're right.", "quantities": [{"quantity": "the residual resistivity, in µΩ·cm", "methods_and_checks": ["The Kubo–Greenwood formula on plane-wave DFT in VASP, with our own extrapolation from an added scattering rate η to none, in three glasses of about 140 atoms that a learned potential quenched, with their atoms at rest after relaxations by a learned potential and then PBEsol. The cells' scatter leaves a value unsure by several per cent or more, in all the methods alike, so close members' order is unsure. We haven't tested the size of the glass's cell, or the speed of its quench. This method missed its lab check on glasses. r²SCAN (or PBEsol, for one with moments) was off by a factor of 1.5 on average, where our limit for passing is 1.35, against the measured resistivities of 14 amorphous alloys of transition metals with Si, Al or N. It was too low for 12 of them, and sevenfold too low for the richest in Si. It also put two of Ti with Si in the wrong order, among three pairs that differ only in composition. All were of two elements, only one had N, and none had Cu, Ru, Rh, Ir, B, C, O or two transition metals."], "members": [{"member": "15.0 at.% B", "note": "Up to 2 of a cell's light atoms ended within 1.6 Å of another, and so are bonded to each other.", "r²SCAN": 186.0, "PBEsol": 177.0, "LDA": 175.0}, {"member": "30.0 at.% B", "note": "Up to 29 of a cell's light atoms ended within 1.6 Å of another, and so are bonded to each other.", "r²SCAN": 244.0, "PBEsol": 230.0, "LDA": 229.0}], "agreement": {"margin": 10.0, "all methods": {"on_each_member's_sign": {"agree": 2, "disagree": 0}, "on_each_pair's_order": {"agree": 1, "disagree": 0}}, "PBEsol against r²SCAN": {"on_each_member's_sign": {"agree": 2, "disagree": 0}, "on_each_pair's_order": {"agree": 1, "disagree": 0}, "mean_difference": -11.5, "mean_absolute_difference_as_percent_of_the_mean_size": 5.3, "mean_absolute_difference_in_changes_between_members_as_percent_of_their_mean_size": 8.6}, "LDA against r²SCAN": {"on_each_member's_sign": {"agree": 2, "disagree": 0}, "on_each_pair's_order": {"agree": 1, "disagree": 0}, "mean_difference": -13.0, "mean_absolute_difference_as_percent_of_the_mean_size": 6.0, "mean_absolute_difference_in_changes_between_members_as_percent_of_their_mean_size": 6.9}}}]}